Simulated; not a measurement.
{"material": "I4₁/amd YSi₂(103) on P6₃/mmc Ti₂InN(0001)", "family": "joints between two conductors", "design": {"substrate": "Ti2InN", "film": "YSi2", "fit": 1}, "method": "One abrupt interface between two stoichiometric slabs in vacuum, at 0 K, with the film strained to the substrate. Indices are on the axes of each space group's standard setting. Each crystal was relaxed beforehand in r²SCAN+rVV10 in VASP. The learned potential PET-MAD ranked its faces and endings, and with D3 chose the arrangement, and but for magnetic metals and some other magnets set the film's thinning and inner displacements and each slab's far face, which DFT holds as they are. r²SCAN+rVV10 in our DFT code (PAW, 480 eV, dipole correction) relaxed up to 6 Å on each side of the interface, and the same atoms of each slab alone, for up to three pairs of endings. The values are those of the pair with the highest work of separation less the cost of its two cuts, which is the potential's less what the bare slabs gain in DFT.", "check_against_measurements": {"summary": "The works were compared with published values for 30 pairs. The 6 pairs of solid elements, whose values rest on estimated surface energies, were 0.27 J/m² off (root mean square), but the 24 of a metal on a carbide, nitride or boride, mostly measured as liquid drops and then raised by 28% (the median by which the solid metals' calculated surface energies exceed their liquids' measured surface tensions), were 1.3 J/m² too high on average, and their differences hardly beat predicting none (1.15 against 1.26 J/m²). The work functions of 41 faces, nearly all of elements, were 0.31 eV off, and 0.11 eV too low on average. Works between other compounds, and the distance, are unchecked. About a fifth of the library was added after this comparison: most of its magnets, ordered alloys and semimetals, every crystal of over 24 atoms, and those with Pr, Nd or a noble gas.", "properties": {"work of separation": {"bar": "missed, with an error in a change of 1.18 J/m², against a bar of 0.45 and 1.44 for predicting no change", "least_change_taken_as_resolved": "1.45 J/m²"}, "contact potential": {"bar": "missed, with an error in a change of 0.41 eV, against a bar of 0.30 and 0.82 for predicting no change", "least_change_taken_as_resolved": "0.45 eV"}}}, "warnings": ["Nothing tests how far the two crystals would react in time, or whether this interface could be grown. Other faces, endings or oxygen contents can give very different values."], "caution": "Some of these results are doubtful; see the notes after them.", "substrate": {"formula": "Ti2InN", "space_group": "P6_3/mmc", "lattice_lengths_A": [3.065, 3.065, 13.999], "face": "(0001)", "cells_in_the_ending": 1, "outer_planes_before_relaxing": "Ti, N at 1.1 Å, Ti at 2.2 Å", "on_the_relaxed_bare_face": "each element's outermost atom lies at a depth of 0.0 Å for Ti, 1.1 Å for N and 4.6 Å for In", "bare_work_function_eV": 4.87}, "film": {"formula": "YSi2", "space_group": "I4_1/amd", "lattice_lengths_A": [3.953, 3.953, 14.593], "face": "(103)", "cells_in_the_ending": 1, "outer_planes_before_relaxing": "Si, YSi at 0.8 Å, YSi at 1.6 Å, Si at 2.3 Å", "on_the_relaxed_bare_face": "each element's outermost atom lies at a depth of 0.0 Å for Si and 0.9 Å for Y", "note": "The lattice lengths are the unstrained crystal's, and the bare levels the strained film's.", "bare_work_function_eV": 4.38}, "fit": "2 cells of YSi₂(103) on 9 of Ti₂InN(0001), with [010] along [5-4-10], in 73.2 Å² and 120 atoms; the film is strained by +2.9% and −4.3% in the plane and +1.0% along its normal", "values": {"work_of_separation_J_per_m2": 3.61, "shortest_distance_across_A": 2.44, "contact_potential_eV": -0.5}, "standard_errors": {}, "definitions": {"work_of_separation_J_per_m2": "The energy to part the interface into two relaxed slabs, with the film still strained.", "shortest_distance_across_A": "The shortest distance between an atom of the substrate and one of the film.", "contact_potential_eV": "The film's work function less the substrate's, on the bare faces that join."}, "search": ["the learned potential PET-MAD, with D3's dispersion, relaxed 32 placings of 2 pairs of endings, and has a work of separation of 3.94 J/m² for this one", "Ti₂InN ends, before relaxing and in one cell of its face, in Ti, N at 1.1 Å, Ti at 2.2 Å", "YSi₂ ends, before relaxing and in one cell of its face, in Si, YSi at 0.8 Å, YSi at 1.6 Å, Si at 2.3 Å"], "other_endings": [], "bonding": "shortest distance across 2.44 Å (Si–Ti, the film's atom first); contacts within 1.17 times their covalent radii and 0.7 Å of both atoms' shortest: Si–Ti 23.2 per nm² at 2.44–3.06 Å, Y–Ti 2.7 per nm² at 3.14–3.26 Å", "structure": {"cell_A": [[-1.532, 7.963, 0.0], [-9.195, 0.0, 0.0], [0.0, 0.0, 38.4]], "symbols": "In Ti N Ti In Ti N Ti In Ti N Ti In Ti N Ti In Ti N Ti In Ti N Ti In Ti N Ti In Ti N Ti In Ti N Ti In Ti N Ti In Ti N Ti In Ti N Ti In Ti N Ti In Ti N Ti In Ti N Ti In Ti N Ti In Ti N Ti In Ti N Ti Si Si Y Y Si Si Si Si Y Y Si Si Si Si Y Y Si Si Si Si Y Y Si Si Si Si Y Y Si Si Si Si Y Y Si Si Si Si Y Y Si Si Si Si Y Y Si Si", "substrate_atoms": 72, "positions_from_the_learned_potential_A": [[-6.14, 1.76, 6.81], [-4.6, 0.88, 9.27], [-7.67, 7.96, 10.38], [-6.13, 1.77, 11.48], [-4.6, 0.88, 13.83], [-6.14, 1.76, 16.17], [-7.68, 7.96, 17.27], [-4.69, 0.87, 18.4], [-7.67, 4.41, 6.81], [-6.13, 3.53, 9.27], [-7.67, 2.65, 10.38], [-7.67, 4.42, 11.48], [-6.13, 3.54, 13.83], [-7.67, 4.41, 16.18], [-7.66, 2.65, 17.29], [-6.11, 3.58, 18.33], [-9.2, 7.07, 6.81], [-7.67, 6.19, 9.27], [-9.2, 5.31, 10.38], [-9.2, 7.07, 11.48], [-7.66, 6.19, 13.83], [-9.2, 7.08, 16.2], [-9.2, 5.27, 17.27], [-7.72, 6.18, 18.41], [-3.07, 1.76, 6.81], [-1.54, 0.88, 9.27], [-4.6, 7.96, 10.38], [-3.07, 1.77, 11.48], [-1.53, 0.88, 13.83], [-3.06, 1.75, 16.18], [-3.06, 0.03, 17.3], [-1.52, 0.94, 18.49], [-4.61, 4.41, 6.81], [-3.07, 3.53, 9.27], [-4.6, 2.65, 10.38], [-4.6, 4.42, 11.48], [-3.06, 3.54, 13.83], [-4.59, 4.45, 16.17], [-4.61, 2.63, 17.23], [-3.11, 3.53, 18.31], [-6.14, 7.07, 6.81], [-4.6, 6.19, 9.27], [-6.13, 5.31, 10.38], [-6.13, 7.07, 11.48], [-4.6, 6.19, 13.83], [-6.13, 7.08, 16.19], [-6.14, 5.34, 17.24], [-4.6, 6.25, 18.45], [-9.2, 1.76, 6.81], [-7.67, 0.88, 9.27], [-1.54, 7.96, 10.38], [-9.2, 1.77, 11.48], [-7.66, 0.88, 13.83], [-9.19, 1.76, 16.22], [-10.72, 7.96, 17.33], [-7.62, 0.9, 18.46], [-1.54, 4.41, 6.81], [-9.2, 3.53, 9.27], [-1.54, 2.65, 10.38], [-1.54, 4.42, 11.48], [-9.19, 3.54, 13.83], [-1.52, 4.41, 16.18], [-1.52, 2.66, 17.24], [-9.15, 3.54, 18.5], [-3.07, 7.07, 6.81], [-1.54, 6.19, 9.27], [-3.07, 5.31, 10.38], [-3.07, 7.07, 11.48], [-1.53, 6.19, 13.83], [-3.06, 7.09, 16.2], [-3.06, 5.32, 17.27], [-1.54, 6.15, 18.36], [-0.33, 1.45, 31.59], [-4.17, 0.51, 31.05], [-8.73, 7.82, 30.73], [-3.21, 7.02, 30.12], [-6.18, 6.31, 30.19], [-9.2, 1.49, 29.33], [-7.04, 1.98, 28.55], [-1.65, 1.11, 27.76], [-4.57, 0.44, 27.81], [-9.9, 7.56, 26.99], [-3.63, 6.9, 27.05], [-6.66, 2.03, 26.28], [-5.31, 6.5, 25.51], [-8.35, 1.63, 24.7], [-2.12, 0.97, 24.78], [-5.92, 0.11, 24.01], [-10.39, 7.43, 23.98], [-5.22, 6.46, 23.15], [-2.97, 6.97, 22.58], [-5.92, 2.11, 20.39], [-8.83, 1.51, 21.65], [-3.39, 0.71, 21.27], [-8.02, 7.83, 20.69], [-2.7, 7.1, 20.3], [-1.09, 5.43, 31.59], [-4.94, 4.49, 31.05], [-7.96, 3.84, 30.73], [-2.44, 3.04, 30.12], [-5.41, 2.33, 30.19], [-9.97, 5.47, 29.33], [-7.81, 5.96, 28.55], [-2.41, 5.09, 27.76], [-5.34, 4.42, 27.81], [-9.13, 3.58, 26.99], [-2.86, 2.92, 27.05], [-7.43, 6.01, 26.28], [-4.54, 2.52, 25.51], [-9.12, 5.63, 24.7], [-2.89, 4.94, 24.78], [-6.68, 4.1, 24.03], [-9.59, 3.45, 24.0], [-4.4, 2.52, 23.19], [-2.14, 3.03, 22.58], [-6.27, 6.27, 20.43], [-9.65, 5.49, 21.66], [-4.18, 4.57, 21.19], [-7.37, 4.07, 20.55], [-1.74, 3.03, 20.3]], "relaxed_positions_A": [[-6.14, 1.76, 6.81], [-4.6, 0.88, 9.27], [-7.67, 7.96, 10.38], [-6.13, 1.77, 11.48], [-4.6, 0.88, 13.83], [-6.13, 1.77, 16.18], [-7.67, 7.96, 17.29], [-4.69, 0.88, 18.45], [-7.67, 4.41, 6.81], [-6.13, 3.53, 9.27], [-7.67, 2.65, 10.38], [-7.67, 4.42, 11.48], [-6.13, 3.54, 13.83], [-7.67, 4.43, 16.2], [-7.65, 2.66, 17.33], [-6.1, 3.57, 18.37], [-9.2, 7.07, 6.81], [-7.67, 6.19, 9.27], [-9.2, 5.31, 10.38], [-9.2, 7.07, 11.48], [-7.66, 6.19, 13.83], [-9.2, 7.08, 16.22], [-9.2, 5.28, 17.32], [-7.7, 6.16, 18.47], [-3.07, 1.76, 6.81], [-1.54, 0.88, 9.27], [-4.6, 7.96, 10.38], [-3.07, 1.77, 11.48], [-1.53, 0.88, 13.83], [-3.05, 1.76, 16.22], [-3.06, 0.03, 17.33], [-1.51, 0.94, 18.52], [-4.61, 4.41, 6.81], [-3.07, 3.53, 9.27], [-4.6, 2.65, 10.38], [-4.6, 4.42, 11.48], [-3.06, 3.54, 13.83], [-4.58, 4.45, 16.2], [-4.61, 2.63, 17.27], [-3.12, 3.52, 18.36], [-6.14, 7.07, 6.81], [-4.6, 6.19, 9.27], [-6.13, 5.31, 10.38], [-6.13, 7.07, 11.48], [-4.6, 6.19, 13.83], [-6.13, 7.09, 16.21], [-6.14, 5.34, 17.29], [-4.59, 6.26, 18.47], [-9.2, 1.76, 6.81], [-7.67, 0.88, 9.27], [-1.54, 7.96, 10.38], [-9.2, 1.77, 11.48], [-7.66, 0.88, 13.83], [-9.18, 1.77, 16.24], [-10.72, 7.97, 17.37], [-7.61, 0.91, 18.5], [-1.54, 4.41, 6.81], [-9.2, 3.53, 9.27], [-1.54, 2.65, 10.38], [-1.54, 4.42, 11.48], [-9.19, 3.54, 13.83], [-1.51, 4.42, 16.21], [-1.52, 2.66, 17.29], [-9.15, 3.53, 18.55], [-3.07, 7.07, 6.81], [-1.54, 6.19, 9.27], [-3.07, 5.31, 10.38], [-3.07, 7.07, 11.48], [-1.53, 6.19, 13.83], [-3.05, 7.09, 16.23], [-3.05, 5.32, 17.32], [-1.52, 6.17, 18.44], [-0.33, 1.46, 31.66], [-4.18, 0.52, 31.12], [-8.73, 7.83, 30.8], [-3.21, 7.03, 30.19], [-6.18, 6.32, 30.26], [-9.21, 1.5, 29.4], [-7.05, 1.99, 28.62], [-1.65, 1.11, 27.83], [-4.58, 0.45, 27.88], [-9.9, 7.57, 27.06], [-3.63, 6.91, 27.12], [-6.67, 2.04, 26.35], [-5.31, 6.51, 25.58], [-8.37, 1.62, 24.73], [-2.11, 1.0, 24.86], [-5.93, 0.1, 24.1], [-10.39, 7.44, 24.01], [-5.24, 6.48, 23.21], [-2.99, 6.98, 22.65], [-5.93, 2.13, 20.44], [-8.85, 1.51, 21.71], [-3.39, 0.74, 21.31], [-8.05, 7.82, 20.69], [-2.73, 7.09, 20.36], [-1.1, 5.44, 31.66], [-4.95, 4.5, 31.12], [-7.97, 3.85, 30.8], [-2.45, 3.05, 30.19], [-5.41, 2.34, 30.26], [-9.97, 5.48, 29.4], [-7.81, 5.97, 28.62], [-2.42, 5.1, 27.83], [-5.34, 4.43, 27.88], [-9.13, 3.59, 27.06], [-2.87, 2.93, 27.12], [-7.44, 6.02, 26.35], [-4.55, 2.53, 25.58], [-9.15, 5.62, 24.74], [-2.88, 4.98, 24.87], [-6.7, 4.1, 24.12], [-9.59, 3.45, 24.01], [-4.43, 2.53, 23.25], [-2.16, 3.05, 22.63], [-6.25, 6.32, 20.46], [-9.68, 5.48, 21.74], [-4.21, 4.58, 21.24], [-7.36, 4.09, 20.6], [-1.74, 3.02, 20.35]], "largest_force_eV_per_A": 0.017}, "notes_on_the_results": {"warnings": ["The joined cell has rearranged, moving an atom of Si in YSi₂ by 1.4 Å, and another search could end elsewhere."]}, "run_times": ["structure search with the learned potential PET-MAD and D3 (120 atoms): 106 s on 16 vCPUs (Intel Xeon).", "r²SCAN+rVV10 relaxation of a slab in our DFT code, 3 runs (48 to 120 atoms): 66 to 197 s each on 16 vCPUs (Intel Xeon).", "r²SCAN+rVV10 single point of a slab in our DFT code, 3 runs (48 to 120 atoms): 31 to 248 s each on 16 vCPUs (Intel Xeon)."]}